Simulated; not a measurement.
{"series": "Capture at the levels of Mg_Ga–v_Ga in zinc-blende GaAs", "what_changes": "the charge", "about": "These values are gathered from the members' own records, and the series may have further members that aren't given here. A pair of members is compared in the methods that have both. The methods disagree on it if two put it in opposite orders, each by more than any stated margin, and it's otherwise too close to tell if one is within that margin. Signs are counted likewise. A percentage is null where the mean size is within the margin. Agreement between methods doesn't show that they're right.", "quantities": [{"quantity": "the level above the valence band, in eV", "methods_and_checks": ["DFT, in supercells of 120 to 224 sites, with the screened hybrid HSE06, r²SCAN with 1/ε∞ of exact exchange (DD-r²SCAN), the middle-range hybrid HISS and plain r²SCAN. Each has its own band edges and its own curves, along the line between the two charges' minima. A small v is a vacancy. HSE06's levels passed their lab check, missing 55 measured ones, mostly in Si, Ge and GaN, by 0.13 eV on average (10% of the gap), while HISS's and r²SCAN's failed it. HSE06's differences within a host missed by 0.14 eV, nearly their own mean size, its only three in oxides were about 0.4 eV too shallow, and no gate oxide or silicon nitride was checked."], "members": [{"member": "(-1/-2)", "note": "-1 is never the stable charge. Its own record has further notes.", "HSE06": 0.45, "DD-r²SCAN": 0.49, "HISS": 0.66, "r²SCAN": 0.32}, {"member": "(-2/-3)", "note": "Its own record has further notes.", "HSE06": 0.87, "DD-r²SCAN": 0.76, "r²SCAN": 0.6}], "agreement": {"margin": 0.03, "all methods": {"on_each_member's_sign": {"disagree": 0}, "on_each_pair's_order": {"disagree": 0}}, "DD-r²SCAN against HSE06": {"on_each_member's_sign": {"disagree": 0}, "on_each_pair's_order": {"disagree": 0}, "mean_difference": -0.035, "mean_absolute_difference_as_percent_of_the_mean_size": 11.4, "mean_absolute_difference_in_changes_between_members_as_percent_of_their_mean_size": 35.7}, "r²SCAN against HSE06": {"on_each_member's_sign": {"disagree": 0}, "on_each_pair's_order": {"disagree": 0}, "mean_difference": -0.2, "mean_absolute_difference_as_percent_of_the_mean_size": 30.3, "mean_absolute_difference_in_changes_between_members_as_percent_of_their_mean_size": 33.3}}}, {"quantity": "the mean of the two charges' relaxation energies, in eV", "methods_and_checks": ["DFT, in supercells of 120 to 224 sites, with the screened hybrid HSE06, r²SCAN with 1/ε∞ of exact exchange (DD-r²SCAN), the middle-range hybrid HISS and plain r²SCAN. Each has its own band edges and its own curves, along the line between the two charges' minima. A small v is a vacancy. These missed their lab check: 20 in HSE06, mostly in GaN, were too large by 0.17 eV on average (53% of their mean), as an offset and not a factor, though changes within a host were good to 28%."], "members": [{"member": "(-1/-2)", "note": "-1 is never the stable charge. Its own record has further notes. HSE06's, DD-r²SCAN's, HISS's and r²SCAN's rest on an extended curve.", "HSE06": 0.25, "HISS": 0.34, "r²SCAN": 0.12}, {"member": "(-2/-3)", "note": "Its own record has further notes.", "HSE06": 0.34, "DD-r²SCAN": 0.29, "r²SCAN": 0.18}]}, {"quantity": "the classical barrier to capturing an electron, in eV, where the level is in the gap and the curves give one under 2.5", "methods_and_checks": ["DFT, in supercells of 120 to 224 sites, with the screened hybrid HSE06, r²SCAN with 1/ε∞ of exact exchange (DD-r²SCAN), the middle-range hybrid HISS and plain r²SCAN. Each has its own band edges and its own curves, along the line between the two charges' minima. A small v is a vacancy. These missed their lab check: half of 16 in HSE06 were 0.12 to 2.3 eV where the measured activation energy is under 0.09, so a high one doesn't show that the real capture is slow."], "members": [{"member": "(-1/-2)", "note": "-1 is never the stable charge. Its own record has further notes. HSE06's, DD-r²SCAN's, HISS's and r²SCAN's rest on an extended curve.", "HSE06": 0.29}, {"member": "(-2/-3)", "note": "Its own record has further notes.", "HSE06": 0.0, "DD-r²SCAN": 0.02, "r²SCAN": 0.0}]}]}